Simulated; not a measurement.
{"formula": "C12H20CuN10O6", "space_group": "P-1", "property": "orbital make-up of the electronic states", "method": {"name": "r²SCAN+rVV10, with Löwdin's projections of the states", "program": "our DFT code", "known_error": "In our tests on 61 crystals, our DFT code and VASP agreed within 0.05 eV on a centre and 1 point on a share nine times in ten, but another choice of orbitals often changes a share by 10 to 60% of itself, and typically moves a centre by 0.1 eV, or by 0.3 for an early metal's d and 0.7 for a metal's p."}, "notes": ["Our DFT code projects the states on free atoms' orbitals, made orthogonal by Löwdin's method, and our own script averages over energy, so counts and shares are approximate.", "A shell's centre is the mean energy of the middle 80% of its filled states, over all its element's atoms, and its marks are the means around their 10% and 90% points. Its count includes its share of the bonds, so a formally empty shell has one too.", "What a shell has below the lowest energy that is counted, as in the 2s bands of N, O and F, is left out, so its count can be short.", "Energies are from the valence-band top, and states are counted down to −12 eV. A shell may have gaps between its marks, so its centre is a mean and needn't be a level. Weight in a distant band can pull a mark far out, and the centre too.", "The shares of the highest filled and the lowest empty state are means over any states that are degenerate with them. Those within 0.3 eV can differ, since a flatter band nearby can outweigh that state.", "The rest of the states lies in shells that aren't named, such as most elements' outer s, or in no orbital, as between the atoms. Most metals' empty p shells aren't projected on, so their neighbours' counts and shares take in part of that weight.", "The remaining notes are on the crystal's structure and ground state.", "Without a U, the gap in r²SCAN+rVV10 of a compound with moments on an open d shell can be several times too narrow.", "r²SCAN+rVV10 can choose the wrong magnetic order, or give one to a crystal that really has none."], "caution": "The crystal's structure or ground state is in some doubt; see the notes after the results.", "structure": {"cell": {"a": 5.32, "b": 9.178, "c": 9.26, "alpha": 74.36, "beta": 77.36, "gamma": 86.46}, "sites": [["Cu", "1a", 0, 0, 0], ["C", "2i", 0.0231, 0.3732, 0.1847], ["C", "2i", 0.1363, 0.2987, 0.0718], ["C", "2i", 0.1929, 0.7077, 0.7292], ["C", "2i", 0.367, 0.3433, 0.947], ["C", "2i", 0.3838, 0.6745, 0.5997], ["C", "2i", 0.3911, 0.9362, 0.7695], ["O", "2i", 0.0462, 0.1413, 0.575], ["O", "2i", 0.1157, 0.3484, 0.6315], ["O", "2i", 0.1733, 0.8107, 0.2162], ["N", "2i", -0.0003, 0.8236, 0.9115], ["N", "2i", 0.0024, 0.7716, 0.3374], ["N", "2i", 0.2027, 0.8274, 0.7903], ["N", "2i", 0.3349, 0.0243, 0.861], ["N", "2i", 0.3938, 0.0608, 0.3355], ["H", "2i", 0.0845, 0.4766, 0.201], ["H", "2i", 0.2496, -0.0123, 0.3456], ["H", "2i", 0.3105, 0.5825, 0.5672], ["H", "2i", 0.3349, 0.3271, 0.84], ["H", "2i", 0.3507, 0.1332, 0.4026], ["H", "2i", 0.4067, 0.4626, 0.9279], ["H", "2i", 0.4189, 0.7718, 0.4996], ["H", "2i", 0.4795, 0.0976, 0.8465], ["H", "2i", 0.43, 0.3613, 0.3704], ["H", "2i", 0.4621, 0.7214, 0.0267]], "relaxed_in": "r²SCAN+rVV10", "starting_structure": "a measured one from the Crystallography Open Database"}, "values": {"filled_shells": {"Cu 3d": {"electrons_per_atom": 9.3, "centre_eV": -2.15, "lower_mark_eV": -4.5, "upper_mark_eV": -0.5}, "C 2p": {"electrons_per_atom": 2.7, "centre_eV": -5.22, "lower_mark_eV": -8.9, "upper_mark_eV": -1.8}, "O 2p": {"electrons_per_atom": 4.5, "centre_eV": -3.25, "lower_mark_eV": -8.4, "upper_mark_eV": -0.5}, "N 2p": {"electrons_per_atom": 3.3, "centre_eV": -5.68, "lower_mark_eV": -9.9, "upper_mark_eV": -1.0}, "H 1s": {"electrons_per_atom": 0.6, "centre_eV": -5.95, "lower_mark_eV": -9.9, "upper_mark_eV": -3.5}}, "shares_within_0.3_eV_of_the_valence_band_top_percent": {"O 2p": 30, "N 2p": 29, "Cu 3d": 27, "C 2p": 3, "H 1s": 1, "the rest": 11}, "shares_within_0.3_eV_of_the_conduction_band_bottom_percent": {"Cu 3d": 59, "N 2p": 24, "C 2p": 2, "H 1s": 1, "the rest": 14}, "shares_of_the_highest_filled_state_percent": {"N 2p": 34, "Cu 3d": 29, "O 2p": 19, "C 2p": 3, "H 1s": 1, "the rest": 14}, "shares_of_the_lowest_empty_state_percent": {"Cu 3d": 59, "N 2p": 23, "C 2p": 2, "H 1s": 1, "the rest": 14}, "other_spins_edge_below_the_valence_band_top_eV": 0.28, "other_spins_edge_above_the_conduction_band_bottom_eV": 1.16, "top_and_bottom_have_opposite_spins": true}, "ground_state": {"method": "r²SCAN+rVV10", "program": "our DFT code", "energy_above_hull_meV_per_atom": 328, "magnetic_order": "ferromagnetic", "kind_of_order_is_decided_in_this_method": false}, "notes_on_the_results": {"notes": ["The remaining notes are on the crystal's structure and ground state.", "Its volume ends 8% smaller than in the measured structure from which it began. The calculation leaves out thermal and zero-point expansion.", "The magnetic order is undecided, since the lowest states are too close to rank with confidence."]}, "run_times": {"this_property": ["Our DFT code, r²SCAN+rVV10 single point with density of states (49 atoms, 45 k-points, 539-point k-mesh for the density of states, spin-polarised): 3.6 min on 16 vCPUs (AMD EPYC)."]}}